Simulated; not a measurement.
{"formula": "Pt2AuIn", "space_group": "I4/mmm", "property": "optical response and colour of a metal", "method": {"name": "r²SCAN", "program": "dft", "known_error": "In our tests on 21 metals, its reflectance near 633 nm missed the measured one by 4 percentage points in the median, but by 19 to 28 in copper, TiN and AuAl₂, and in an earlier test by 38 in VN."}, "notes": ["The spectrum is that of independent particles, without local fields or spin–orbit coupling. The free electrons' damping isn't calculated, but taken as 0.1 eV. The transitions between bands are smeared by 0.1 eV, and their lifetimes, which would smooth peaks and dips, are left out.", "A reflectance is a flat surface's at normal incidence, and the colour is that of its mirror reflection in daylight. They and ε are means over polarisations. The film is free-standing and has that mean ε, and the sunlight is AM1.5G. The sphere is far smaller than the wavelength, and a value for a range is a mean over photon energy.", "r²SCAN puts the filled d bands of Au too high, so any transitions from them begin too low, in a true metal by some tenths of an eV.", "The lowest plasmon is taken as the first energy at which ε₁ rises through zero with an ε₂ under 2, or under 5 if that zero is sharp. The strongest peak of energy loss can lie far higher. Over 8 eV ε₁ often grazes zero, so the plasmon can be many eV wide, and another zero could have counted. Its energy hasn't been tested against measurement."], "values": {"unscreened_plasma_energy_of_free_electrons_eV": 6.63, "least_unscreened_plasma_energy_over_polarisations_eV": 5.66, "polarisation_of_plasmon_and_onset": "along c", "lowest_plasmon_eV": 19.43, "interband_onset_eV": null, "reflectance_percent": {"450 nm": 49, "550 nm": 57, "633 nm": 56, "650 nm": 57}, "permittivity_at_633_nm": {"ε1": -2.5, "ε2": 17}, "interband_ε2": {"0.5 eV": 17, "0.75 eV": 30, "1 eV": 16, "1.25 eV": 17, "1.5 eV": 17, "2 eV": 17, "3 eV": 11, "5 eV": 6.1}, "plasmonic_quality_−ε1/ε2_at_633_nm": 0.15, "colour_CIELAB": {"L*": 79, "a*": -2, "b*": 6, "C*": 7}, "sunlight_absorbed_by_an_opaque_piece_percent": 37, "daylight_through_a_10_nm_film_percent": 27, "width_of_hyperbolic_range_eV": 0.0, "absorption_of_a_small_sphere_in_water_um2_per_um3": {"400 to 700 nm": 19, "700 to 1350 nm": 5.7}, "mean_interband_ε2_from_800_to_2500_nm": 21}, "structure": {"cell": {"a": 4.168, "c": 7.751}, "sites": [["Pt", "4d", 0, 0.5, 0.25], ["Au", "2a", 0, 0, 0], ["In", "2b", 0, 0, 0.5]], "relaxed_in": "r²SCAN", "starting_structure": "a calculated one from the Alexandria database"}, "ground_state": {"method": "r²SCAN", "program": "dft", "energy_above_hull_meV_per_atom": 40, "magnetic_order": "none"}, "notes_on_the_results": {"notes": ["The free electrons' plasma energy is 6.63 eV (5.7 across c and 8.2 along c). The plasmon is given for light polarised along c, where the crystal conducts best. That polarisation's ε₁ first rises through zero at 4.44 eV, but with an ε₂ of 6.0 that is too damped to count as a plasmon. The lowest zero that is sharp, or has little loss, is the plasmon at 19.43 eV.", "Up to 8 eV, the mean ε₂ of the transitions between bands has local peaks of 36 at 0.7 eV and 7.4 at 6.8 eV. For light polarised along c, the ε₂ of the transitions between bands is already over 1 at 0.3 eV, the lowest energy that is looked at, so no onset is given. A clear window, in which it stays under 1 just above the plasmon, is looked for only where the plasmon lies under 5 eV.", "At 633 nm, by axis, ε is 0.44 + 19i across c and −8.5 + 12i along c. Depending on the polarisation, it reflects 53% across c and 63% along c, a contrast of 10 points.", "The absorption of a small sphere of it in water has no strong, clear peak between 0.5 and 5 eV, but rises to 60 μm² per μm³ by 5 eV. The sphere's plasmon needs ε₁ near −3.5 and a small ε₂.", "From 2.88 eV to 3.30 eV, ε₁ is negative for one polarisation and positive for another, and that is the widest of several such stretches. But to count as hyperbolic it has to be larger in size than ε₂ in both, and no such range is 0.05 eV wide. Within that stretch it comes nearest at 3.12 eV, where ε is 0.97 + 12i across c and −2.6 + 9.4i along c.", "The remaining notes are on the crystal's structure and ground state.", "Another structure of this formula, one built by analogy with a form of Pt₂CuIn, in space group P4/mmm, lies 28 meV per atom below the crystal."]}, "run_times": {"this_property": ["r²SCAN single point with independent-particle optics (4 atoms, 864 k-points, 66 bands, k·p interpolation between the k-points): 48 s on 4 vCPUs (AMD EPYC)."]}}